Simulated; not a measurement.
{"formula": "Ag2SF", "space_group": "Imma", "property": "relaxed structure and formation energy", "method": {"name": "r²SCAN", "program": "dft", "known_error": "On compounds other than oxides and halides in our tests, it missed measured formation enthalpies by 0.06 eV per atom and volumes by 1.6% on average. Its competing phases and elements may have used any of our builds. Put on one zero, their energies agreed within 0.13 meV per atom in nine of ten, but about one magnetic run in fifty ended in another state."}, "notes": ["A learned potential took the relaxation's first steps, and DFT finished it. No distortion of lower symmetry was looked for, except any that an order of spins or orbitals brings, so the crystal may be unstable against one.", "The hull is built from a list of measured and predicted phases of these elements, in the same method. Most of those were relaxed by a learned potential and then loosely by DFT, which in a few left the potential's cell as it was.", "In our tests the cohesive energies of 22 transition metals missed by 0.4 eV per atom on average, and a compound carries its elements' errors in proportion.", "The states at the Fermi level are averaged over about 0.1 eV.", "A label such as Ag1 counts that element's sites, in the structure's order.", "The formation energy is relative to fcc Ag, orthorhombic S₈ and F₂ molecules.", "Our list of phases has no other structure of this formula, so none was compared."], "values": {"formation_energy_eV_per_atom": -0.65, "energy_above_hull_meV_per_atom": 9, "cohesive_energy_eV_per_atom": 3.04, "band_gap_eV": 0.0, "states_at_fermi_level_per_eV_per_atom": 0.38, "unenhanced_sommerfeld_coefficient_mJ_per_K2_per_mol_of_atoms": 0.9, "density_g_per_cm3": 6.81, "volume_Å3_per_atom": 16.27, "magnetic_order": "none", "dimensions_of_bonding": 3, "is_polar": false, "nearest_neighbours_Å": {"Ag–F": 2.28, "Ag–S": 2.51}, "neighbours": {"Ag1": "3 F (1 at 2.28 and 2 at 2.58 Å) and 3 S (1 at 2.51 and 2 at 2.57 Å) [AgF₃S₃ octahedron, uneven bonds]", "Ag2": "3 F (1 at 2.40 and 2 at 2.58 Å) and 3 S (2 at 2.59 and 1 at 2.63 Å) [AgF₃S₃ octahedron, uneven bonds, angles 85 to 95°]", "S": "6 Ag at 2.51 to 2.63 Å", "F": "6 Ag (1 at 2.28, 1 at 2.40 and 4 at 2.58 Å)"}, "shortest_distances_of_other_pairs_Å": {"Ag–Ag": 3.36}, "lowest_mixture_of_other_formulas": [{"formula": "Ag3SF2", "space_group": "Immm", "share_of_atoms": 0.75, "formation_energy_eV_per_atom": -0.845, "structure_is_from": "Alexandria"}, {"formula": "AgS2", "space_group": "Pa-3", "share_of_atoms": 0.125, "formation_energy_eV_per_atom": -0.08, "structure_is_by_analogy": true}, {"formula": "Ag2S", "space_group": "Cmcm", "share_of_atoms": 0.125, "formation_energy_eV_per_atom": -0.125, "structure_is_from": "the Materials Project"}], "energy_above_that_mixture_meV_per_atom": 9}, "structure": {"cell": {"a": 5.13, "b": 5.166, "c": 9.824}, "sites": [["Ag", "4e", 0, 0.25, 0.1157], ["Ag", "4e", 0, 0.25, 0.6392], ["S", "4e", 0, 0.25, 0.3711], ["F", "4e", 0, 0.25, 0.8838]], "relaxed_in": "r²SCAN", "before_relaxation": {"source": "a calculated one from the Alexandria database", "space_group": "Imma", "cell": {"a": 5.185, "b": 5.226, "c": 10.009}, "sites": [["Ag", "4e", 0, 0.25, 0.1191], ["Ag", "4e", 0, 0.25, 0.6385], ["S", "4e", 0, 0.25, 0.3692], ["F", "4e", 0, 0.25, 0.8899]]}}, "notes_on_the_results": {"notes": ["Through its 3 S and 3 F, each Ag shares edges with 12 Ag, and corners with 6 Ag (Ag–F/S–Ag 170 to 180°).", "No lower state came from starting with parallel spins."]}, "run_times": {"relaxation_and_ground_state": ["The learned potential PET-MAD, first guess at the structure, which DFT may not use (8 atoms): 12 s on 4 vCPUs (AMD EPYC).", "r²SCAN single point, 4 runs (8 atoms): from 8 s (75 k-points, spin-polarised) to 13 s (245 k-points, spin-polarised, light settings) on 4 vCPUs (AMD EPYC), summing to 41 s.", "r²SCAN relaxation, 3 runs (8 atoms): from 8 s (300 k-points, 5 steps) to 19 s (720 k-points, 7 steps) on 16 vCPUs (AMD EPYC), summing to 37 s.", "r²SCAN single point with band energies (8 atoms, 320 k-points, bands at 258 k-points): 10 s on 16 vCPUs (AMD EPYC).", "Together these used 16 vCPU-minutes."]}}